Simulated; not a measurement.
{"formula": "CsRb3Ag2Bi2", "space_group": "Pm", "property": "effective masses", "method": {"name": "r²SCAN+rVV10 without spin–orbit coupling or phonons, as the bare bands' conductivity masses, averaged over each edge's carriers at 300 K", "program": "The DFT code and BoltzTraP2 26.3.1"}, "notes": ["A carrier's mass is the harmonic mean over directions.", "The distance to the next band is the least at one k-point, among the states within 0.1 eV of the edge.", "Spin–orbit coupling on its heavy atoms can change the masses markedly.", "Coordinates of k are in the reciprocal axes of the conventional cell.", "The remaining notes are on the crystal's structure and ground state.", "The gap in r²SCAN+rVV10 is typically 20 to 30% too narrow, by our tests.", "With spin–orbit coupling a gap in r²SCAN+rVV10 is usually too narrow, so it needn't be nearer the real one than the gap without."], "caution": "Some of these results are doubtful; see the notes after them.", "values": {"electron_mass_mₑ": 0.23, "electron_masses_by_direction_mₑ": {"at 4° from [101]": 0.21, "along b": 0.22, "along [10−1]": 0.27}, "electron_density_of_states_mass_mₑ": 0.22, "effective_density_of_conduction_states_at_300_K_per_cm3": 2.6e+18, "conduction_bottom_at": "Γ", "distance_to_the_next_conduction_band_eV": 0.31, "hole_mass_mₑ": 3.2, "hole_masses_by_direction_mₑ": {"along b": 2.6, "at 7° from [101]": 2.7, "at 12° from [10−1]": 5.4}, "hole_density_of_states_mass_mₑ": 7.6, "effective_density_of_valence_states_at_300_K_per_cm3": 5.3e+20, "valence_top_at": "near k = (0.09, 0.28, −0.15)", "distance_to_the_next_valence_band_eV": 0.04}, "structure": {"cell": {"a": 6.792, "b": 6.621, "c": 7.305, "beta": 105.73}, "sites": [["Cs", "1a", 0, 0, 0], ["Rb", "1a", 0.3535, 0, 0.6723], ["Rb", "1b", 0.0645, 0.5, 0.3381], ["Rb", "1b", 0.7165, 0.5, 0.6692], ["Ag", "2c", 0.5384, 0.2504, 0.1713], ["Bi", "1a", 0.7851, 0, 0.442], ["Bi", "1b", 0.2859, 0.5, 0.9043]], "relaxed_in": "r²SCAN+rVV10", "starting_structure": "a calculated one from the Open Quantum Materials Database"}, "ground_state": {"method": "r²SCAN+rVV10", "program": "dft", "energy_above_hull_meV_per_atom": 4, "magnetic_order": "none"}, "notes_on_the_results": {"on_the_method": {"known_error": "We have no test on bands as narrow as its holes', whose masses depend strongly on the functional, and whose real carriers often hop as small polarons."}}, "run_times": {"this_property": ["r²SCAN+rVV10 single point with band energies, 6 runs (8 atoms, 30 k-points): from 7 s (bands at 60 k-points) to 31 s (bands at 269 k-points) on 16 vCPUs, summing to 1.9 min.", "r²SCAN+rVV10 single point with band energies (8 atoms, 30 k-points, bands at 1 k-point): 18 s on 4 vCPUs (Intel Xeon).", "BoltzTraP2, band interpolation and Boltzmann transport (8 atoms, 6 bands, 693 irreducible k-points): 24 s on 4 vCPUs (AMD EPYC).", "Together these used 34 vCPU-minutes."]}}